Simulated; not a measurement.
{"formula": "ScRuSbO6", "space_group": "P4_2nm", "property": "band gap", "method": {"name": "HSE06, without phonons or spin–orbit coupling", "program": "dft", "known_error": "In our one test on a magnet of a 4d or 5d metal HSE06's gap was about 2 eV wider than the measured one, and in 44 magnetic insulators of 3d metals it missed by 0.7 eV on average."}, "notes": ["Whether the gap is direct is judged in the zone of the magnetic cell, which is twice as large as the crystal's primitive cell and folds its bands.", "Spin–orbit coupling, which is left out, may change this gap.", "The remaining notes are on the crystal's structure and ground state.", "The magnetic orders were compared without spin–orbit coupling, which is strong on Ru, and can change which is lowest.", "r²SCAN can choose the wrong magnetic order, or give one to a crystal that really has none."], "values": {"band_gap_eV": 2.47, "gap_type": "direct", "least_direct_gap_eV": 2.47, "band_gap_with_spin_orbit_eV": null}, "structure": {"cell": {"a": 4.679, "c": 9.415}, "sites": [["Sc", "2a", 0, 0, 0], ["Ru", "2a", 0, 0, 0.3304], ["Sb", "2a", 0, 0, 0.664], ["O", "4c", 0.1866, 0.1866, 0.4956], ["O", "4c", 0.2004, 0.2004, 0.1661], ["O", "4c", 0.2017, 0.2017, 0.8235]], "relaxed_in": "r²SCAN", "starting_structure": "a calculated one from the Alexandria database"}, "ground_state": {"method": "r²SCAN", "program": "dft", "energy_above_hull_meV_per_atom": 39, "band_gap_eV": 0.94, "band_gap_with_spin_orbit_eV": 0.93, "magnetic_order": "antiferromagnetic"}, "notes_on_the_results": {"notes": ["HSE06 with spin–orbit coupling isn't set up here for magnets. The change that the coupling makes in r²SCAN would leave a gap of 2.46 eV, but what it does to this partly filled shell there needn't hold in HSE06."]}, "run_times": {"this_property": ["HSE06 single point with band energies (36 atoms, 32 k-points, bands at 5 k-points, spin-polarised): 2.6 min on 32 vCPUs (AMD EPYC)."]}}